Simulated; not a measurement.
{"formula": "C2H3KN8O2", "space_group": "P-1", "property": "Bader charges", "method": {"name": "r²SCAN+rVV10, with Bader's analysis of the density", "program": "our DFT code", "known_error": "In our tests on over 100 crystals, our DFT code's and VASP's mean charges of an element differed by 0.01 e in the median, and by about 0.3 e at most, in perchlorates, where our DFT code's match a calculation with all the electrons."}, "notes": ["Sites are numbered by element in the order of the structure's list, and are given only where an element's atoms differ by 0.05 e or more.", "A Bader charge is not an oxidation state: in a salt it's usually smaller, and in an alloy it also counts how the atoms share the space.", "Our own script averages the atoms' charges, and gives any maximum of the density on a bond between two like atoms of a non-metal or metalloid to those atoms.", "The remaining notes are on the crystal's structure and ground state.", "The gap in r²SCAN+rVV10 is typically 20 to 30% too narrow, by our tests."], "caution": "The crystal's structure or ground state is in some doubt; see the notes after the results.", "structure": {"cell": {"a": 4.584, "b": 6.789, "c": 11.375, "alpha": 83.32, "beta": 86.68, "gamma": 74.77}, "sites": [["K", "2i", 0.0827, 0.2133, 0.1132], ["C", "2i", 0.411, 0.7886, 0.5309], ["C", "2i", 0.4933, 0.2531, 0.6771], ["O", "2i", 0.2426, 0.3794, 0.8863], ["O", "2i", 0.3624, 0.8191, 0.0261], ["N", "2i", 0.2197, 0.3715, 0.6593], ["N", "2i", 0.2294, 0.8797, 0.616], ["N", "2i", 0.3312, 0.3339, 0.4262], ["N", "2i", 0.3304, 0.8239, 0.4141], ["N", "2i", 0.3581, 0.3183, 0.3092], ["N", "2i", 0.364, 0.8109, 0.2178], ["N", "2i", 0.3823, 0.808, 0.7156], ["N", "2i", 0.4981, 0.2544, 0.8805], ["H", "2i", 0.0889, 0.4284, 0.7281], ["H", "2i", 0.1218, 0.9282, 0.3951], ["H", "2i", 0.1439, 0.4061, 0.5751]], "relaxed_in": "r²SCAN+rVV10", "starting_structure": "a measured one from the Crystallography Open Database"}, "values": {"mean_charges_e": {"K": 0.89, "C": 1.65, "O": -0.59, "N": -0.57, "H": 0.53}, "charges_of_unlike_sites_e": {"C1": 1.54, "C2": 1.75, "N1": -1.32, "N2": -0.75, "N3": -0.76, "N4": -1.38, "N5": -0.19, "N6": -0.63, "N7": -0.18, "N8": 0.62}, "mean_basin_volumes_Å3": {"K": 19.3, "C": 4.7, "O": 16.4, "N": 12.4, "H": 2.2}}, "ground_state": {"method": "r²SCAN+rVV10", "program": "our DFT code", "energy_above_hull_meV_per_atom": 365, "magnetic_order": "none"}, "notes_on_the_results": {"notes": ["The remaining notes are on the crystal's structure and ground state.", "Its volume ends 5% smaller than in the measured structure from which it began."]}, "run_times": {"this_property": ["Our DFT code, r²SCAN+rVV10 single point with Bader charges (32 atoms, 128 k-points): 21 s on 16 vCPUs (AMD EPYC)."]}}